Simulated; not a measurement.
{"formula": "Ag2SnTeS2", "space_group": "Cmc2_1", "property": "Seebeck coefficient against doping and temperature", "of": {"carriers": "electrons"}, "method": {"name": "Boltzmann equation at a constant relaxation time, on r²SCAN's bands with spin–orbit coupling and without rVV10", "program": "The DFT code and BoltzTraP2 26.3.1", "known_error": "In our tests on 18 doped crystals with gaps under 1 eV in r²SCAN, it missed 76 measured coefficients by 24 μV/K in the median, and nine in ten by under 100."}, "notes": ["BoltzTraP2 interpolated the bands from 186 k-points that symmetry leaves distinct, and misses further points near the edges by about 2 meV.", "The undoped values hang on the gap, and the coefficient above all on the assumption that electrons and holes have the same relaxation time. At 300 K they hold only for a perfect crystal, since a real one's defects can outnumber so few carriers. At 300 K the coefficient can be tens of μV/K off, since the sums count no state over 18 kT from the Fermi level.", "Each mass is that of one parabolic band with as many electrons and the same conductivity or Seebeck coefficient. Those are of the electrons alone, and count the undoped crystal's own among them.", "The values without an axis are for grains of all orientations side by side.", "While one sign of carrier conducts, the coefficient depends on how the relaxation time changes with energy, and not on its length. The second set of values has scattering in proportion to the density of states, which in doped crystals missed measurements by more, nearly always falling short, and sometimes had the wrong sign.", "Doping only moves the Fermi level in the static crystal's bands, which is crude at 10²¹ per cm³. Phonon drag and polarons are left out, and whether the crystal can be so doped or so heated isn't calculated.", "The remaining notes are on the crystal's structure and ground state.", "r²SCAN+rVV10 puts Cu's and Ag's filled d levels too high, so such a compound's gap is typically 0.6 to 1.1 eV too narrow, and can close."], "caution": "Some of these results are doubtful; see the notes after them.", "values": {"net_doping_per_cm3": [1e+18, 1e+19, 1e+20, 1e+21], "seebeck_coefficient_microvolt_per_K": {"300 K": [-215, -76, -25, null], "600 K": [-308, -142, -59, null], "900 K": [-243, -198, -100, null]}, "seebeck_coefficient_with_scattering_by_density_of_states_microvolt_per_K": {"300 K": [-160, -31, 9, null], "600 K": [-241, -74, 16, null], "900 K": [-238, -118, 4, null]}, "seebeck_coefficient_by_axis_microvolt_per_K": {"a": {"300 K": [-217, -77, -23, null], "600 K": [-310, -142, -59, null], "900 K": [-277, -201, -103, null]}, "b": {"300 K": [-216, -76, -26, null], "600 K": [-308, -143, -61, null], "900 K": [-235, -200, -103, null]}, "c": {"300 K": [-213, -75, -26, null], "600 K": [-306, -141, -58, null], "900 K": [-229, -196, -94, null]}}, "conductivity_over_relaxation_time_1e18_per_ohm_m_s": {"300 K": [0.22, 1.8, 9.4, null], "600 K": [0.19, 1.6, 8.8, null], "900 K": [0.33, 1.4, 7.4, null]}, "conductivity_over_relaxation_time_by_axis_1e18_per_ohm_m_s": {"a": {"300 K": [0.18, 1.5, 7.3, null], "600 K": [0.15, 1.3, 6.9, null], "900 K": [0.26, 1.1, 5.9, null]}, "b": {"300 K": [0.21, 1.8, 9.2, null], "600 K": [0.18, 1.6, 8.6, null], "900 K": [0.33, 1.3, 7.3, null]}, "c": {"300 K": [0.28, 2.3, 12, null], "600 K": [0.24, 2.0, 11, null], "900 K": [0.42, 1.7, 9.0, null]}}, "undoped_seebeck_coefficient_microvolt_per_K": {"300 K": -655, "600 K": -318, "900 K": -209}, "undoped_seebeck_coefficient_with_scattering_by_density_of_states_microvolt_per_K": {"300 K": -870, "600 K": -416, "900 K": -263}, "undoped_seebeck_coefficient_by_axis_microvolt_per_K": {"a": {"300 K": -777, "600 K": -390, "900 K": -266}, "b": {"300 K": -597, "600 K": -290, "900 K": -194}, "c": {"300 K": -629, "600 K": -298, "900 K": -187}}, "undoped_conductivity_over_relaxation_time_1e18_per_ohm_m_s": {"300 K": 5.5e-05, "600 K": 0.027, "900 K": 0.26}, "undoped_conductivity_over_relaxation_time_by_axis_1e18_per_ohm_m_s": {"a": {"300 K": 4e-05, "600 K": 0.02, "900 K": 0.2}, "b": {"300 K": 5.4e-05, "600 K": 0.027, "900 K": 0.26}, "c": {"300 K": 7.2e-05, "600 K": 0.034, "900 K": 0.33}}, "undoped_carriers_of_each_sign_per_cm3": {"300 K": 210000000000000.0, "600 K": 1.2e+17, "900 K": 1.5e+18}, "fermi_level_above_the_conduction_band_bottom_eV": {"300 K": [0.01, 0.13, 0.41, null], "600 K": [-0.05, 0.1, 0.39, null], "900 K": [-0.09, 0.05, 0.33, null]}, "conductivity_mass_in_electron_masses": {"300 K": [0.13, 0.15, 0.3, null], "600 K": [0.15, 0.17, 0.32, null], "900 K": [0.19, 0.21, 0.38, null]}, "seebeck_mass_in_electron_masses": {"300 K": [0.11, 0.12, 0.18, null], "600 K": [0.12, 0.13, 0.22, null], "900 K": [0.14, 0.15, 0.26, null]}, "highest_power_factor_over_relaxation_time_1e10_W_per_m_K2_s": {"300 K": 1.2, "600 K": 5.5, "900 K": 11}, "doping_at_that_power_factor_per_cm3": {"300 K": 3e+18, "600 K": 2e+20, "900 K": 4e+20}, "seebeck_coefficient_at_that_power_factor_microvolt_per_K": {"300 K": -132, "600 K": -63, "900 K": -86}, "with_a_coefficient_of_at_least_100_microvolt_per_K": {"highest_power_factor_over_relaxation_time_1e10_W_per_m_K2_s": {"600 K": 3.3, "900 K": 7.3}, "doping_at_that_power_factor_per_cm3": {"600 K": 1e+19, "900 K": 1e+20}, "seebeck_coefficient_at_that_power_factor_microvolt_per_K": {"600 K": -135, "900 K": -100}}, "gap_of_these_bands_eV": 0.53}, "structure": {"cell": {"a": 12.358, "b": 7.323, "c": 7.091}, "sites": [["Ag", "8b", 0.1831, 0.1474, 0], ["Sn", "4a", 0, 0.3117, 0.4404], ["Te", "4a", 0, 0.3203, 0.8373], ["S", "8b", 0.1658, 0.1672, 0.3528]], "relaxed_in": "r²SCAN+rVV10", "starting_structure": "a calculated one from the Alexandria database"}, "ground_state": {"method": "r²SCAN+rVV10", "program": "dft", "energy_above_hull_meV_per_atom": 79, "magnetic_order": "none"}, "notes_on_the_results": {"notes": ["The undoped crystal's own electrons and holes change the coefficient by 10 μV/K or more up to 10¹⁸ per cm³ at 900 K, and the second set's often at heavier doping and lower temperature too. Those values hang on the gap, and on giving electrons and holes the same relaxation time. r²SCAN usually makes a gap too narrow. HSE06 gives these bands a gap of 1.06 eV.", "The bands have a gap of 0.53 eV, against a gap of 0.55 eV without spin–orbit coupling.", "Within 0.3 eV of their bottom, the conduction bands have minima at Γ (one valley).", "A null Seebeck coefficient at one doping is where the Fermi level would lie over 0.5 eV beyond the gap, which wasn't calculated.", "The highest power factor is sought among the dopings of 10¹⁷ to 10²¹ per cm³ that give the coefficient the carriers' own sign, and leave the Fermi level within 0.5 eV of the gap. At 600 and 900 K it is still rising at one of those limits. At 600 and 900 K its coefficient is under 100 μV/K in size, so the carriers' own conduction of heat would leave a poor thermoelectric."]}, "run_times": {"this_property": ["r²SCAN single point, 2 runs (12 atoms): 15 s (36 k-points) and 29 s (120 k-points) on 4 vCPUs (AMD EPYC).", "r²SCAN single point with band energies (12 atoms, 72 k-points, bands at 84 k-points): 18 s on 16 vCPUs (AMD EPYC).", "r²SCAN single point with band energies (12 atoms, 72 k-points, bands at 4 k-points): 20 s on 4 vCPUs (AMD EPYC).", "r²SCAN+SOC single point with band energies, 4 runs (12 atoms, 60 k-points): from 32 s (bands at 31 k-points) to 60 s (bands at 70 k-points) on 16 vCPUs (AMD EPYC), summing to 3.0 min.", "BoltzTraP2, band interpolation and Boltzmann transport (12 atoms, 14 bands, 186 irreducible k-points): 12 s on 4 vCPUs (AMD EPYC).", "BoltzTraP2, band interpolation and search for valleys (12 atoms, 14 bands, 186 irreducible k-points): 8 s on 4 vCPUs (AMD EPYC).", "Together these used 59 vCPU-minutes."]}}